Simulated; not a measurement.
{"formula": "Zr4N3", "space_group": "C2/m", "property": "electric field gradients and quadrupole couplings", "method": {"name": "r²SCAN", "program": "dft", "known_error": "In our tests on 74 crystals, 83 quadrupole couplings of various elements lay typically 10% from the measured ones, and within 25% four times in five, though small ones can be far off."}, "notes": ["The gradients are for atoms at rest. Vzz is the tensor's principal value of largest size. A coupling is the size of eQVzz/h, for the isotope's tabulated quadrupole moment Q (Stone, IAEA, INDC(NDS)-0833, 2021). A site's number counts its element's sites in the structure's order."], "caution": "Some of these results are doubtful; see the notes after them.", "structure": {"cell": {"a": 10.785, "b": 3.262, "c": 5.615, "beta": 100.8}, "sites": [["Zr", "4i", 0.132, 0, 0.3681], ["Zr", "4i", 0.3735, 0, 0.1187], ["N", "2a", 0, 0, 0], ["N", "4i", 0.249, 0, 0.7534]], "relaxed_in": "r²SCAN", "starting_structure": "a calculated one from the Open Quantum Materials Database"}, "values": {"sites": {"Zr1": {"Vzz_1e21_V_per_m2": -3.06, "asymmetry": 0.21, "isotope": "91Zr", "quadrupole_coupling_size_MHz": 13.0, "highest_NQR_line_MHz": 3.87}, "Zr2": {"Vzz_1e21_V_per_m2": 0.59, "asymmetry": 0.84, "isotope": "91Zr", "quadrupole_coupling_size_MHz": 2.5, "highest_NQR_line_MHz": 0.68}, "N1": {"Vzz_1e21_V_per_m2": -0.76, "asymmetry": 0.34, "Vzz_axis": "at 29° to its shortest bond (to Zr)", "isotope": "14N", "quadrupole_coupling_size_MHz": 0.377, "highest_NQR_line_MHz": 0.315}, "N2": {"Vzz_1e21_V_per_m2": -0.2, "asymmetry": 0.09, "Vzz_axis": "at 27° to its shortest bond (to Zr)", "isotope": "14N", "quadrupole_coupling_size_MHz": 0.098, "highest_NQR_line_MHz": 0.076}}}, "ground_state": {"method": "r²SCAN", "program": "dft", "energy_above_hull_meV_per_atom": 1, "magnetic_order": "none"}, "notes_on_the_results": {"notes": ["By Löwdin's projections, N1's p orbital along the axis of Vzz holds 1.43 electrons, and the two across it 1.41 each on average; N2's p orbital along the axis of Vzz holds 1.40 electrons, and the two across it 1.40 each on average. These counts move charge from anions to cations, so they compare only between sites with like neighbours, and to about 0.03 electron. In our tests an imbalance of under 0.2 electron followed the gradient poorly.", "At Zr1 and Zr2, a coarser mesh of k-points may change the gradient by up to a quarter, or by 0.04 × 10²¹ V/m² where it is small.", "Where the asymmetry is near 1, Vzz's sign and axis say little."]}, "run_times": {"this_property": ["r²SCAN single point with electric field gradients, 2 runs (7 atoms): 13 s (2,000 k-points) and 16 s (4,320 k-points) on 16 vCPUs (AMD EPYC).", "r²SCAN single point (7 atoms, 972 k-points): 8 s on 16 vCPUs (AMD EPYC).", "Together these used 9.9 vCPU-minutes."]}}